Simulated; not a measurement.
{"formula": "CdSiSb2", "space_group": "I-42d", "property": "point defect", "of": {"defect": "Sb vacancy"}, "method": {"name": "r²SCAN+rVV10 supercell at one k-point, searched from several starting structures in PBEsol, corrected for its size, and set against HSE06's band edges", "program": "VASP 6.6.1, with our DFT code for the band edges and the permittivity, and pydefect 0.10.1 for the correction", "known_error": "Seven anion vacancies' levels were 0.6 eV from measured ones on average; formation energies were 0.5 eV off for Schottky and Frenkel pairs, nearly all in halides, and a like calculation of neutral oxygen vacancies was 0.8 eV off."}, "notes": ["Charges from +3 to −3 were calculated, in a supercell of 48 atoms whose images lie 11.6 Å apart. There, at one mean-value k-point, away from Γ, VASP relaxed 20 defect structures with PBEsol, and then, with r²SCAN+rVV10, the best at each charge that the defect held. A relaxation stops, often at its first step in the second functional, once it is predicted to gain under 4 meV more in the first or 8 meV in the second, and that gain is counted. One that runs out of steps may have up to 50 meV left. The size correction (after Kumagai and Oba) uses a static permittivity of 16.0.", "The remaining notes are on the crystal's structure and ground state.", "Without spin–orbit coupling, a narrow gap in r²SCAN+rVV10 of a compound of Sb, Te, Hg or Tl can be too wide as well as too narrow.", "With spin–orbit coupling a gap in r²SCAN+rVV10 is usually too narrow, so it needn't be nearer the real one than the gap without."], "caution": "Some of these results are doubtful; see the notes after them.", "values": {"host_band_gap_eV": 0.94, "stable_charges": [0, -1, -2], "further_charges_may_be_stable": true, "transition_levels": [{"charges": "0/-1", "above_valence_band_eV": 0.01, "below_conduction_band_eV": 0.93, "kind": "shallow acceptor"}, {"charges": "-1/-2", "above_valence_band_eV": 0.82, "below_conduction_band_eV": 0.12}], "formation_energy_with_fermi_level_at_valence_band_top_eV": {"0": 1.88, "-1": 1.9, "-2": 2.72, "-3": 3.84}, "formation_energy_with_fermi_level_in_mid_gap_eV": 1.43, "growth_for_these_energies": {"favours_the_defect": "most", "chemical_potentials_from_elements_at_0_K_eV": {"Sb": 0.0}, "in_equilibrium_with": ["the phases into which the crystal would decompose, in its place", "elemental Sb"]}, "unpaired_electrons": {"-1": 0, "-2": 1}}, "structure": {"cell": {"a": 6.318, "c": 11.984}, "sites": [["Cd", "4a", 0, 0, 0], ["Si", "4b", 0, 0, 0.5], ["Sb", "8d", 0.2788, 0.25, 0.125]], "relaxed_in": "r²SCAN+rVV10", "starting_structure": "a calculated one from the Alexandria database"}, "ground_state": {"method": "r²SCAN+rVV10", "program": "our DFT code", "energy_above_hull_meV_per_atom": 79, "magnetic_order": "none"}, "notes_on_the_results": {"notes": ["Aligned by the mean electrostatic potential, HSE06's valence-band top lies 0.16 eV below r²SCAN+rVV10's, and its conduction-band bottom 0.14 eV above r²SCAN+rVV10's, whose gap is 0.64 eV with the supercell's settings. These values leave out spin–orbit coupling, which narrows the ground state's gap by 0.14 eV. Unless it is said below, a deep level stays put while those edges move, so its depth changes by that edge's shift.", "The level (0/−1) is shallow: no deeper state of its hole was found by a search that began in PBEsol, and a hydrogen-like model with a calculated band mass of 0.24 free-electron masses binds it by roughly 0.013 eV.", "At a charge of −1, one Cd atom nearby moves 3.0 Å, into the empty site, and then has 2 Si at 2.55 Å and 1 Cd at 3.27 Å. At a charge of −2, with one unpaired electron and 53% of the atoms' spin on two Cd, one Sb and one Si, one Cd atom nearby moves 2.9 Å, into the empty site, and then has 2 Si at 2.55 to 2.58 Å and 1 Cd at 2.80 Å.", "These energies put the crystal 79 meV per atom above its competing phases of other formulas, so it is taken as level with them, which narrows the chemical potentials' range or fixes them.", "That near the conduction-band bottom, and at so high a charge, (−1/−2) may not lie in the gap at all, given the error of the correction for the cell's size.", "With the Fermi level at the conduction-band bottom, Si on Sb's site and a distant vacancy of Si together cost 0.8 eV less, so there this vacancy may turn into such a pair.", "With the Fermi level at the valence-band top, the formation energy is 2.39 eV at a charge of +1. By these runs that charge is never stable, and in a larger cell the defect may not keep it.", "No growth is in equilibrium with so unstable a crystal. Its own atoms' chemical potentials are on average 0.08 eV higher than those that are used, and one element's may be many times that, which would shift the formation energies, but not the levels.", "At a charge of −3, where it isn't stable, the last carriers may be the band's own, which only so small a cell holds near the defect. The level (−1/−2) lies inside r²SCAN's own conduction band, and would leave the gap if it moved with that edge to HSE06's. At a charge of −1 and −2 it has in effect become Cd on Sb's site beside a vacancy of Cd. No barrier to that change was calculated, so a plain vacancy may persist, with other levels. Only the nearest neighbours are listed, so longer bonds may be left out."]}, "run_times": {"this_property": ["Our DFT code, r²SCAN single point, 2 runs (8 atoms): 6 s (36 k-points) and 9 s (200 k-points) on 4 vCPUs (AMD EPYC).", "Our DFT code, r²SCAN single point with band energies, 2 runs (8 atoms, 5×5×5 k-mesh): 9 s (bands at 3 k-points) and 19 s (bands at 61 k-points) on 4 vCPUs (AMD EPYC).", "Our DFT code, HSE06 single point with band energies (8 atoms, 75 k-points, bands at 2 k-points): 62 s on 16 vCPUs (AMD EPYC).", "Our DFT code, r²SCAN single point with band energies (8 atoms, 75 k-points, bands at 4 k-points): 15 s on 4 vCPUs (Intel Xeon).", "Our DFT code, r²SCAN DFPT Γ-point phonons, permittivity and Born charges with their ground state (8 atoms, 200 k-points, further k-points of its own for the field's response): 1.9 min on 16 vCPUs (Intel Xeon).", "pydefect, finite-size charge corrections, 22 runs: 2 to 3 s each on 4 vCPUs (AMD EPYC), summing to 55 s.", "Its runs, timed or not, include those on the perfect crystal, and any on an element, but not those behind its hull of competing phases."]}}